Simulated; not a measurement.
{"formula": "Ba4AgGa", "space_group": "P4/mmm", "property": "magnetic ground state among collinear orders", "method": {"name": "r²SCAN+rVV10", "program": "dft", "known_error": "On metals with no moment on V to Ni or in an f shell in our tests, it told rightly whether a magnet has a net moment or is an antiferromagnet in 4 of 7, gave moments to 7 of 18 that have no magnetic order, and made weak magnets' moments several times too large. Its competing phases and elements may have used any of our builds. Put on one zero, their energies agreed within 0.13 meV per atom in nine of ten, but about one magnetic run in fifty ended in another state."}, "notes": ["The moments are spins alone, and a site's is that within a sphere whose radius is about 0.4 of its atom's shortest bond.", "A label such as Ba1 counts that element's sites, in the structure's order.", "r²SCAN+rVV10 can give a metal moments that are too large, or that the real one lacks, and can choose the wrong order."], "caution": "Some of these results are doubtful; see the notes after them.", "values": {"magnetic_order": "antiferromagnetic", "kind_of_order_is_decided_in_this_method": true, "net_moment_μB_per_formula_unit": 0.0, "site_moments_μB": {"Ba1": [0.04, -0.04], "Ba2": [0.05, -0.05], "Ga": [0.21, -0.21]}, "list_of_orders": [{"order": "spins opposed in none of the Ga–Ga pairs at 4.09 Å and half at 15.41 Å", "energy_meV_per_magnetic_atom": -2.8}, {"order": "the ground state's order (spins opposed in none of the Ga–Ga pairs at 4.09 Å and all at 15.41 Å)", "energy_meV_per_magnetic_atom": -0.9}, {"order": "parallel spins", "energy_meV_per_magnetic_atom": 0}, {"order": "spins opposed in all of the Ga–Ga pairs at 4.09 Å and half at 15.41 Å", "energy_meV_per_magnetic_atom": 57}]}, "structure": {"cell": {"a": 4.11, "c": 15.22}, "sites": [["Ba", "2g", 0, 0, 0.3761], ["Ba", "2h", 0.5, 0.5, 0.1264], ["Ag", "1a", 0, 0, 0], ["Ga", "1d", 0.5, 0.5, 0.5]], "relaxed_in": "r²SCAN+rVV10", "starting_structure": "a calculated one from the Alexandria database"}, "ground_state": {"method": "r²SCAN+rVV10", "program": "dft", "energy_above_hull_meV_per_atom": 14}, "notes_on_the_results": {"notes": ["By their coarse meshes of k-points, the list's energies can be several meV off.", "Spins are parallel out to 14.82 Å, and opposed in all of the Ga–Ga pairs at 15.22 Å and in all at 15.77 Å. The spins form alternating (001) layers, 15.2 Å apart.", "This is the lowest state found from nine collinear starts. The list's distances and energies, per Ga, are from rougher runs with fewer k-points, on the structure relaxed from parallel spins. With the two compared states relaxed and with the full k-points, this state lies 5.0 meV per Ga below parallel spins. The order that is lowest in the list ends 1.2 meV per Ga above this one. The list leaves out the state without moments, which lies at +65."]}}